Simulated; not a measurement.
{"series": "The step along [001] between (110) terraces, on the (310) faces of bcc crystals", "what_changes": "the crystal", "about": "These values are gathered from the members' own records, and the series may have further members that aren't given here. A pair of members is compared in the methods that have both. The methods disagree on it if two put it in opposite orders, each by more than any stated margin, and it's otherwise too close to tell if one is within that margin. Signs are counted likewise. A percentage is null where the mean size is within the margin. Agreement between methods doesn't show that they're right.", "quantities": [{"quantity": "the step's energy, in meV/Å", "methods_and_checks": ["Single points in VASP on PBEsol's structures, each stretched to the method's own bulk lattice, at 0 K and with no reconstruction. The slabs are about 18 Å thick, with 0.3 eV of smearing. The method missed our check against 13 measured step energies: r²SCAN+rVV10 was within 20% on Cu, Ag, Pt and Pb, but far off on TiN(111) and Nb(110). Its dipoles were 28% and 76% under two measured ones."], "members": [{"member": "Mo", "r²SCAN+rVV10": 218.8, "PBEsol": 207.3, "RPBE": 177.4, "LDA": 213.0}, {"member": "Ta", "r²SCAN+rVV10": 152.4, "PBEsol": 157.4, "RPBE": 124.1, "LDA": 168.4}, {"member": "W", "r²SCAN+rVV10": 303.0, "PBEsol": 285.7, "RPBE": 255.4, "LDA": 287.9}], "agreement": {"margin": 3.0, "all methods": {"on_each_member's_sign": {"agree": 3, "disagree": 0}, "on_each_pair's_order": {"agree": 3, "disagree": 0}}, "PBEsol against r²SCAN+rVV10": {"on_each_member's_sign": {"agree": 3, "disagree": 0}, "on_each_pair's_order": {"agree": 3, "disagree": 0}, "mean_difference": -7.93, "mean_absolute_difference_as_percent_of_the_mean_size": 5.0, "mean_absolute_difference_in_changes_between_members_as_percent_of_their_mean_size": 14.8}, "RPBE against r²SCAN+rVV10": {"on_each_member's_sign": {"agree": 3, "disagree": 0}, "on_each_pair's_order": {"agree": 3, "disagree": 0}, "mean_difference": -39.1, "mean_absolute_difference_as_percent_of_the_mean_size": 17.4, "mean_absolute_difference_in_changes_between_members_as_percent_of_their_mean_size": 12.8}, "LDA against r²SCAN+rVV10": {"on_each_member's_sign": {"agree": 3, "disagree": 0}, "on_each_pair's_order": {"agree": 3, "disagree": 0}, "mean_difference": -1.63, "mean_absolute_difference_as_percent_of_the_mean_size": 5.5, "mean_absolute_difference_in_changes_between_members_as_percent_of_their_mean_size": 20.7}}}, {"quantity": "the step's dipole, in debye for each period", "methods_and_checks": ["Single points in VASP on PBEsol's structures, each stretched to the method's own bulk lattice, at 0 K and with no reconstruction. The slabs are about 18 Å thick, with 0.3 eV of smearing. The method missed our check against 13 measured step energies: r²SCAN+rVV10 was within 20% on Cu, Ag, Pt and Pb, but far off on TiN(111) and Nb(110). Its dipoles were 28% and 76% under two measured ones."], "members": [{"member": "Mo", "r²SCAN+rVV10": 0.303, "PBEsol": 0.29, "RPBE": 0.289, "LDA": 0.277}, {"member": "Ta", "r²SCAN+rVV10": 0.466, "PBEsol": 0.42, "RPBE": 0.441, "LDA": 0.393}, {"member": "W", "r²SCAN+rVV10": 0.326, "PBEsol": 0.302, "RPBE": 0.31, "LDA": 0.286}], "agreement": {"margin": 0.02, "all methods": {"on_each_member's_sign": {"agree": 3, "disagree": 0}, "on_each_pair's_order": {"agree": 2, "disagree": 0, "too_close_to_tell": 1}}, "PBEsol against r²SCAN+rVV10": {"on_each_member's_sign": {"agree": 3, "disagree": 0}, "on_each_pair's_order": {"agree": 2, "disagree": 0, "too_close_to_tell": 1}, "mean_difference": -0.0277, "mean_absolute_difference_as_percent_of_the_mean_size": 7.6, "mean_absolute_difference_in_changes_between_members_as_percent_of_their_mean_size": 20.2}, "RPBE against r²SCAN+rVV10": {"on_each_member's_sign": {"agree": 3, "disagree": 0}, "on_each_pair's_order": {"agree": 3, "disagree": 0}, "mean_difference": -0.0183, "mean_absolute_difference_as_percent_of_the_mean_size": 5.0, "mean_absolute_difference_in_changes_between_members_as_percent_of_their_mean_size": 6.7}, "LDA against r²SCAN+rVV10": {"on_each_member's_sign": {"agree": 3, "disagree": 0}, "on_each_pair's_order": {"agree": 2, "disagree": 0, "too_close_to_tell": 1}, "mean_difference": -0.0463, "mean_absolute_difference_as_percent_of_the_mean_size": 12.7, "mean_absolute_difference_in_changes_between_members_as_percent_of_their_mean_size": 28.8}}}]}